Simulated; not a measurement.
{"formula": "Pb2MgCl6", "space_group": "P4_2/mnm", "property": "orbital make-up of the electronic states", "method": {"name": "r²SCAN+rVV10, with Löwdin's projections of the states", "program": "our DFT code", "known_error": "In our tests on 61 crystals, our DFT code and VASP agreed within 0.05 eV on a centre and 1 point on a share nine times in ten, but another choice of orbitals often changes a share by 10 to 60% of itself, and typically moves a centre by 0.1 eV, or by 0.3 for an early metal's d and 0.7 for a metal's p."}, "notes": ["Our DFT code projects the states on free atoms' orbitals, made orthogonal by Löwdin's method, and our own script averages over energy, so counts and shares are approximate.", "A shell's centre is the mean energy of the middle 80% of its filled states, over all its element's atoms, and its marks are the means around their 10% and 90% points. Its count includes its share of the bonds, so a formally empty shell has one too.", "Energies are from the valence-band top, and states are counted down to −17 eV. A shell may have gaps between its marks, so its centre is a mean and needn't be a level. Weight in a distant band can pull a mark far out, and the centre too.", "The shares of the highest filled and the lowest empty state are means over any states that are degenerate with them. Those within 0.3 eV can differ, since a flatter band nearby can outweigh that state.", "The rest of the states lies in shells that aren't named, such as most elements' outer s, or in no orbital, as between the atoms. Most metals' empty p shells aren't projected on, so their neighbours' counts and shares take in part of that weight.", "These states are calculated without spin–orbit coupling, which would split Pb 6p.", "The remaining notes are on the crystal's structure and ground state.", "Without spin–orbit coupling, the gap in r²SCAN+rVV10 of a halide of Tl or Pb is typically about 10% too narrow.", "With spin–orbit coupling a gap in r²SCAN+rVV10 is usually too narrow, so it needn't be nearer the real one than the gap without."], "values": {"filled_shells": {"Pb 6s": {"electrons_per_atom": 2.0, "centre_eV": -5.91, "lower_mark_eV": -7.8, "upper_mark_eV": -0.4}, "Pb 6p": {"electrons_per_atom": 1.2, "centre_eV": null, "lower_mark_eV": null, "upper_mark_eV": -1.9}, "Cl 3p": {"electrons_per_atom": 5.6, "centre_eV": -1.94, "lower_mark_eV": -3.5, "upper_mark_eV": -0.8}}, "shares_within_0.3_eV_of_the_valence_band_top_percent": {"Cl 3p": 77, "Pb 6s": 21, "Pb 6p": 1, "the rest": 1}, "shares_within_0.3_eV_of_the_conduction_band_bottom_percent": {"Pb 6p": 73, "Cl 3p": 9, "the rest": 18}, "shares_of_the_highest_filled_state_percent": {"Cl 3p": 77, "Pb 6s": 23, "the rest": 1}, "shares_of_the_lowest_empty_state_percent": {"Pb 6p": 71, "Cl 3p": 7, "the rest": 22}}, "structure": {"cell": {"a": 6.446, "c": 12.471}, "sites": [["Pb", "4e", 0, 0, 0.3341], ["Mg", "2a", 0, 0, 0], ["Cl", "4f", 0.2777, 0.2777, 0], ["Cl", "8j", 0.3135, 0.3135, 0.3521]], "relaxed_in": "r²SCAN+rVV10", "starting_structure": "a calculated one from the Alexandria database"}, "ground_state": {"method": "r²SCAN+rVV10", "program": "our DFT code", "energy_above_hull_meV_per_atom": 76, "magnetic_order": "none"}, "notes_on_the_results": {"notes": ["Part of Pb 6p lies far down, among the s bands, which pull its lower mark down to −14.3 eV, and can pull its centre too, which comes out at −4.65 eV, so neither is given as a value."]}, "run_times": {"this_property": ["Our DFT code, r²SCAN+rVV10 single point with density of states (18 atoms, 48 k-points, 405-point k-mesh for the density of states): 11 s on 16 vCPUs (AMD EPYC)."]}}